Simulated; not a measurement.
{"formula": "OsSb2", "space_group": "Pnnm", "property": "relaxed structure and ground state", "method": {"name": "RPBE", "program": "dft", "in_general": "The crystal is relaxed with density functional theory in a plane-wave PAW code, using RPBE, a GGA functional, with spin. DFT starts from a learned potential's guess (PET-MAD or PET-OMat) where that lies near the starting structure, and from the starting structure too where the guess goes far. A few collinear magnetic orders are tried wherever a moment survives, and the relaxation keeps the starting symmetry unless such an order lowers it. All this is at 0 K, for perfectly ordered crystals, without zero-point energy, spin–orbit coupling, a Hubbard U or long-range dispersion forces."}, "values": {"volume_Å3_per_atom": 22.43, "density_g_per_cm3": 10.7, "formation_energy_eV_per_atom": 0.026, "band_gap_eV": 0.36, "least_direct_gap_eV": 0.76, "magnetic_order": "none"}, "structure": {"cell": {"a": 6.044, "b": 6.798, "c": 3.276}, "sites": [["Os", "2a", 0, 0, 0], ["Sb", "4g", 0.1819, 0.358, 0]], "relaxed_in": "RPBE", "starting_structure": "a measured one from the Crystallography Open Database", "before_relaxation": {"space_group": "Pnnm", "cell": {"a": 5.938, "b": 6.696, "c": 3.204}, "sites": [["Os", "2a", 0, 0, 0], ["Sb", "4g", 0.1804, 0.3589, 0]]}}, "measured": ["Measured at 298 K: a = 5.938 Å, b = 6.696 Å and c = 3.204 Å (Bugaris et al., Inorganic Chemistry, 2014; COD 4340967). The relaxed volume is 5.7% larger. In the measured cell, the relaxed fractional coordinates put every atom within 0.02 Å of its measured place."], "notes_on_the_results": {"notes": ["Relaxed OsSb₂: space group Pnnm, 6 atoms in the primitive cell, 22.43 Å³ per atom, 10.70 g/cm³", "Neighbours: Os has 6 Sb (2 at 2.67 and 4 at 2.70 Å) and 2 Os at 3.28 Å. Sb has 3 Os (1 at 2.67 and 2 at 2.70 Å) and 1 Sb at 2.93 Å.", "Formation energy: 0.026 eV per atom, from hcp Os (space group P6_3/mmc) and rhombohedral Sb (space group R-3m).", "Magnetism: no moments survive from a start with parallel spins.", "Band gap (RPBE): 0.36 eV, indirect, from the zone-boundary point k = (0.5, 0.5, 0.5) to a point near k = (0, 0, 0.26). The least direct gap is 0.76 eV, at a point near k = (0, 0.25, 0.27). Here k is in the reciprocal axes of the conventional cell."]}, "run_times": {"this_calculation": ["RPBE single point, 3 runs (6 atoms): from 6 s (72 k-points, spin-polarised) to 10 s (320 k-points) on 4 vCPUs (Intel Xeon), summing to 25 s.", "RPBE relaxation (6 atoms, 144 k-points, 7 steps): 12 s on 4 vCPUs (Intel Xeon).", "RPBE single point with band energies, 3 runs (6 atoms, 168 k-points): from 7 s (bands at 7 k-points) to 12 s (bands at 178 k-points) on 4 vCPUs (Intel Xeon), summing to 27 s.", "Together these used 4.3 vCPU-minutes."]}}